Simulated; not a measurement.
{"formula": "Pd5InSe2", "space_group": "I4/mmm", "property": "one free layer's structure and bands, and the energy to peel it off the crystal", "method": {"name": "r²SCAN+rVV10", "program": "dft", "known_error": "In our tests its exfoliation energies lay within the wide scatter of measurements for three crystals and 35% under the one measurement for a fourth, and of gapless layers only graphene has been compared, whose work function it put 0.3 eV too low."}, "notes": ["The layer's values leave out spin–orbit coupling.", "The shortest contact between the crystal's layers is Se–Se.", "The layer was relaxed with about 14 Å of vacuum between its images, keeping its symmetry, and wasn't tested for distortions or unstable vibrations. Its cell is converged to about 0.3% by its stress, with any steps made between relaxations in fixed cells.", "The space group and the ground state are the bulk crystal's, as are the sizes of the errors in the later notes, though their warnings about the method hold for the layer too."], "values": {"exfoliation_energy_meV_per_Å2": 31.1, "exfoliation_energy_meV_per_atom": 62, "layer_band_gap_eV": 0.0, "layer_states_at_fermi_level_per_eV_per_atom": 0.39, "layer_work_function_eV": 5.13, "layer_magnetic_order": "none", "layer_thickness_between_outermost_nuclei_Å": 7.01, "layer_strain_when_freed_percent": -0.5, "layer_spacing_in_the_crystal_Å": 9.14, "shortest_contact_between_layers_Å": 3.56}, "structure": {"free_layer": {"layer_group_in_its_standard_setting": "p4/mmm", "cell": {"a": 3.961, "b": 3.961, "gamma": 90.0}, "columns": ["element", "x", "y", "height_Å"], "atoms": [["Pd", 0.0, 0.5, -2.023], ["Pd", 0.5, 0.0, -2.023], ["Pd", 0.0, 0.0, 0.0], ["Pd", 0.0, 0.5, 2.023], ["Pd", 0.5, 0.0, 2.023], ["In", 0.5, 0.5, 0.0], ["Se", 0.0, 0.0, -3.503], ["Se", 0.0, 0.0, 3.503]], "relaxed_in": "r²SCAN+rVV10"}, "bulk_crystal": {"cell": {"a": 3.982, "c": 18.275}, "sites": [["Pd", "2a", 0, 0, 0], ["Pd", "8g", 0, 0.5, 0.1097], ["In", "2b", 0, 0, 0.5], ["Se", "4e", 0, 0, 0.1902]], "relaxed_in": "r²SCAN+rVV10", "starting_structure": "a calculated one from the Alexandria database"}}, "ground_state": {"method": "r²SCAN+rVV10", "program": "dft", "energy_above_hull_meV_per_atom": 22, "magnetic_order": "none"}, "run_times": {"this_property": ["r²SCAN+rVV10 single point, 4 runs (8 atoms): from 11 s (196 k-points, spin-polarised, cell with vacuum) to 35 s (1,568 k-points) on 16 vCPUs (AMD EPYC), summing to 80 s.", "r²SCAN+rVV10 single point, 2 runs (8 atoms, 196 k-points, cell with vacuum): 17 to 23 s each on 4 vCPUs (AMD EPYC).", "r²SCAN+rVV10 relaxation in a fixed cell, 3 runs (8 atoms, 196 k-points, cell with vacuum): from 13 s (4 steps) to 16 s (3 steps) on 16 vCPUs (AMD EPYC), summing to 43 s.", "r²SCAN+rVV10 single point with band energies (8 atoms, 196 k-points, bands at 96 k-points, cell with vacuum): 14 s on 16 vCPUs (AMD EPYC).", "Together these used 39 vCPU-minutes."]}}